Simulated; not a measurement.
{"formula": "Sr2NiGe", "space_group": "R3m", "property": "one free layer's structure and bands, and the energy to peel it off the crystal", "method": {"name": "r²SCAN+rVV10", "program": "dft", "known_error": "In our tests its exfoliation energies lay within the wide scatter of measurements for three crystals and 35% under the one measurement for a fourth, and of gapless layers only graphene has been compared, whose work function it put 0.3 eV too low."}, "notes": ["Energies are for each Å² that the layer has in the crystal.", "The layer's values leave out spin–orbit coupling.", "The layer was relaxed with about 14 Å of vacuum between its images, keeping its symmetry, and wasn't tested for distortions or unstable vibrations. Its cell is converged to about 0.3% by its stress, with any steps made between relaxations in fixed cells.", "The space group and the ground state are the bulk crystal's, as are the sizes of the errors in the later notes, though their warnings about the method hold for the layer too."], "caution": "Some of these results are doubtful; see the notes after them.", "structure": {"free_layer": {"layer_group_in_its_standard_setting": "p-6m2", "cell": {"a": 4.282, "b": 4.282, "gamma": 120.0}, "columns": ["element", "x", "y", "height_Å"], "atoms": [["Sr", 0.0, 0.0, -1.911], ["Sr", 0.0, 0.0, 1.911], ["Ni", 0.3333, 0.6667, 0.0], ["Ge", 0.6667, 0.3333, 0.0]], "relaxed_in": "r²SCAN+rVV10"}, "bulk_crystal": {"cell": {"a": 4.198, "c": 24.431}, "sites": [["Sr", "3a", 0, 0, 0], ["Sr", "3a", 0, 0, 0.1671], ["Ni", "3a", 0, 0, 0.4168], ["Ge", "3a", 0, 0, 0.7502]], "relaxed_in": "r²SCAN+rVV10", "starting_structure": "a calculated one from the Alexandria database"}}, "values": {"exfoliation_energy_meV_per_Å2": 44.0, "exfoliation_energy_meV_per_atom": 168, "layer_band_gap_eV": 0.0, "layer_work_function_eV": 2.86, "layer_magnetic_order": "none", "layer_thickness_between_outermost_nuclei_Å": 3.82, "layer_strain_when_freed_percent": 2.0, "layer_spacing_in_the_crystal_Å": 8.14, "shortest_contact_between_layers_Å": 4.73}, "ground_state": {"method": "r²SCAN+rVV10", "program": "dft", "energy_above_hull_meV_per_atom": 90, "magnetic_order": "none"}, "notes_on_the_results": {"notes": ["Those differ slightly, which adds to the error of any difference between the runs, and can by itself fail a check.", "The layer's bands touch or nearly do, so in this method any gap is under 0.05 eV.", "The shortest contact between the crystal's layers is Sr–Sr, which may be partly a chemical bond, unlike those in the van der Waals crystals of our tests."]}, "run_times": {"this_property": ["r²SCAN+rVV10 single point (4 atoms, 1,352 k-points): 47 s on 4 vCPUs (AMD EPYC).", "r²SCAN+rVV10 single point (4 atoms, 1,352 k-points): 24 s on 16 vCPUs (AMD EPYC).", "r²SCAN+rVV10 single point, 4 runs (4 atoms, 169 k-points, cell with vacuum): from 25 s to 1.8 min (spin-polarised) on 4 vCPUs (AMD EPYC), summing to 4.2 min.", "r²SCAN+rVV10 relaxation in a fixed cell, 3 runs (4 atoms, 169 k-points, spin-polarised, cell with vacuum): from 52 s to 57 s (both of those: 3 steps) on 16 vCPUs (AMD EPYC), summing to 2.7 min.", "r²SCAN+rVV10 single point with band energies (4 atoms, 169 k-points, bands at 91 k-points, cell with vacuum): 45 s on 4 vCPUs (AMD EPYC).", "Together these used 73 vCPU-minutes."]}}